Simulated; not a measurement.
{"formula": "BaAg2O2", "space_group": "I4_1/amd", "property": "electronic permittivity and Born charges", "method": {"name": "HSE06 perturbation theory, with the ions held, on the structure from r²SCAN", "program": "dft", "known_error": "In our tests of HSE06 on 19 crystals without moments, the electronic permittivity was typically 2% from the measured one, and at worst 35% too low."}, "notes": ["The indices and the reflectance, at normal incidence, hold well below the gap and above the vibrations, and the polarisability is by Clausius and Mossotti's relation. A single permittivity is a mean over directions, and the single index and the reflectance follow from the mean electronic permittivity. The principal indices are listed lowest first, and the birefringence is their spread.", "Tensors have x along a and y in the plane of a and b, and a Born tensor is that of the atom at its site's listed position, with a row for each direction of the field.", "The structure's stability wasn't tested in HSE06.", "The remaining notes are on the crystal's structure and ground state.", "r²SCAN puts Cu's and Ag's filled d levels too high, so such a compound's gap is typically 0.8 to 1.5 eV too narrow, and can close."], "structure": {"origin_choice": 2, "cell": {"a": 5.856, "c": 10.813}, "sites": [["Ag", "8c", 0, 0, 0], ["Ba", "4b", 0, 0.25, 0.375], ["O", "8e", 0, 0.25, 0.1363]], "relaxed_in": "r²SCAN", "starting_structure": "a calculated one from the Materials Project"}, "values": {"electronic_permittivity": 4.88, "refractive_index": 2.21, "principal_refractive_indices": [2.208, 2.208, 2.211], "birefringence": 0.003, "reflectance_below_the_gap": 0.142, "electronic_polarisability_Å3_per_formula_unit": 12.5, "electronic_permittivity_tensor": [[4.88, 0, 0], [0, 4.88, 0], [0, 0, 4.89]], "born_charges_e": [{"site": "Ag", "mean": 0.74, "tensor": [[0.2, 0, 0], [0, 1.18, 0.7], [0, 0.48, 0.85]]}, {"site": "Ba", "mean": 2.94, "tensor": [[2.74, 0, 0], [0, 2.74, 0], [0, 0, 3.34]]}, {"site": "O", "mean": -2.21, "tensor": [[-1.88, 0, 0], [0, -2.23, 0], [0, 0, -2.53]]}]}, "ground_state": {"method": "r²SCAN", "program": "dft", "energy_above_hull_meV_per_atom": 17, "magnetic_order": "none"}, "run_times": {"this_property": ["HSE06 single point (10 atoms, 3×3×3 k-mesh): 7 s on 16 vCPUs (AMD EPYC).", "HSE06 DFPT permittivity and Born charges with their ground state (10 atoms, 3×3×3 k-mesh, further k-points of its own for the field's response): 53 s on 16 vCPUs (AMD EPYC).", "Together these used 16 vCPU-minutes."]}}